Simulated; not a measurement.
{"formula": "KIn2PuI6", "space_group": "R3", "property": "refractive index and optical absorption", "method": {"name": "r²SCAN+rVV10 by independent particles, moved to HSE06's gap, without excitons, local fields, phonons or spin–orbit coupling", "program": "dft", "known_error": "We have no test on magnets, and in our tests on 54 other crystals with direct gaps over 1.2 eV, it missed the refractive index measured below the gap by 3% on average."}, "notes": ["Spin–orbit coupling, which is left out, splits a partly filled f shell, and may change the gap and this spectrum markedly.", "The onsets share the error of HSE06's gap. We have no test on such magnets, and in our tests on four magnetic dioxides of actinides HSE06 missed the measured gap by 0.3 eV on average.", "The remaining notes are on the crystal's structure and ground state.", "A partly filled 5f shell has several states in r²SCAN, and a calculation can end in one that is up to 0.1 eV per atom above the lowest, with another gap and another ranking of the magnetic orders.", "r²SCAN puts the filled 5f levels of plutonium too high and the empty ones too low, so the real gap may be much wider than r²SCAN's, as it was by 1.5 to 2 eV in our tests of three dioxides.", "r²SCAN+rVV10 can choose the wrong magnetic order, or give one to a crystal that really has none."], "caution": "Some of these results are doubtful; see the notes after them.", "values": {"refractive_index_at_long_wavelengths": 2.06, "electronic_permittivity": 4.23, "refractive_index_at_589_nm": 2.21, "refractive_index_at_589_nm_by_polarisation": {"across c": 2.24, "along c": 2.14}, "birefringence_at_long_wavelengths": 0.045, "birefringence_at_589_nm": 0.119, "abbe_number": null, "onset_of_direct_absorption_at_1_per_μm_eV": 2.18, "onset_above_band_gap_eV": 0.22, "onset_of_direct_absorption_at_10_per_μm_eV": 4.17, "direct_absorption_at_589_nm_per_μm": 0.31, "efficiency_of_an_ideal_solar_cell_0.5_μm_thick_by_direct_absorption_percent": 14.1}, "structure": {"cell": {"a": 8.611, "c": 21.22}, "sites": [["K", "3a", 0, 0, 0], ["In", "3a", 0, 0, 0.2035], ["In", "3a", 0, 0, 0.7215], ["Pu", "3a", 0, 0, 0.5153], ["I", "9b", 0.0597, 0.3436, 0.1033], ["I", "9b", 0.0552, 0.674, 0.2741]], "relaxed_in": "r²SCAN+rVV10", "starting_structure": "a calculated one from the Alexandria database"}, "ground_state": {"method": "r²SCAN+rVV10", "program": "dft", "energy_above_hull_meV_per_atom": 61, "magnetic_order": "ferromagnetic", "kind_of_order_is_decided_in_this_method": false}, "notes_on_the_results": {"notes": ["Every transition is moved up by 1.18 eV, which makes the least direct gap 2.00 eV, as in HSE06. The band gap in HSE06 is 1.96 eV, and without phonons nothing is absorbed between the two.", "The transition across r²SCAN+rVV10's least direct gap, at Γ, is forbidden or nearly so: its Kane energy 2|p|²/m is under 0.01 eV. The first transition at that point whose mean Kane energy is 1 eV or more lies 1.95 eV higher.", "Some polarisation reaches 1 per μm at 2.16 eV, and at 2.26 eV all of them do, a spread of 0.11 eV. By axis, it is first reached at 2.17 eV across c and 2.23 eV along c.", "Up to 9 eV, the mean ε₂, smoothed by 0.1 eV, has 5 peaks, of which the lowest in energy and the most prominent are 0.41 at 2.3 eV, 4.9 at 5.2 eV, 6.9 at 6.1 eV and 4.4 at 8.4 eV.", "Light of 589 nm lies above the direct gap, so the index there is the real part of a complex one, which we haven't tested and which can change fast with the wavelength. The mean index rises by 0.0275 from 656 to 486 nm, for an Abbe number of 44.1, which doesn't count, since the crystal absorbs at or near those wavelengths.", "Sunlight (AM1.5G) offers 15.5 mA/cm² above the band gap of 1.96 eV, of which a film 500 nm thick on a mirror, with no reflection at its front, absorbs 9.3. With only the radiative loss of a perfect absorber with that gap, a film's efficiency would be 14.1%. That is as uncertain as the absorption near the edge.", "The shift exceeds the gap that it corrects, so the strength of the absorption near the edge is uncertain. Where that absorption is strong, the index is uncertain too, even at long wavelengths. In a magnet one shift for all transitions is crude, and those within an ion's own shell, which colour many such crystals, are missing. Its magnetic order, with its orbitals, has less symmetry than the given structure, and so adds to any difference between polarisations. Domains, or warmth, would average that part out. With Pu, spin–orbit coupling could lower the edge by anything from almost nothing to about 1.2 eV, and no value from this spectrum is corrected for that. If p, d or f levels of Pu and I form a band edge, spin–orbit coupling mixes them, which can brighten a weak or forbidden transition, though not one that parity forbids, and can shrink the spread between polarisations. r²SCAN+rVV10 misplaces the f levels of Pu, so the transitions from or to them are unreliable.", "The order of its spins splits polarisations that the given structure makes alike, so the spread of the onsets is unsure, and the birefringence may owe something to that order.", "The remaining notes are on the crystal's structure and ground state.", "The ground state's moments on plutonium are the spins alone, without the orbital moments that spin–orbit coupling brings. The real moments on plutonium, and their order, may be quite different, or they may vanish.", "The magnetic order is undecided, since the lowest states are too close to rank with confidence.", "The gap depends on the order: in r²SCAN+rVV10 and on the same k-points, another state, with opposed spins and no net moment, has a gap that is 0.07 eV wider.", "A distortion to a lower symmetry shifts atoms by up to 0.02 Å, which is averaged out in the structure that is given."]}, "run_times": {"this_property": ["HSE06 single point with band energies, 2 runs (10 atoms, 3×3×3 k-mesh, bands at 10 k-points, spin-polarised): 19 to 27 min each on 32 vCPUs (Intel Xeon).", "PBEsol+U single point, 2 runs (10 atoms, 8 k-points, spin-polarised): 39 s to 6.0 min each on 4 vCPUs (Intel Xeon).", "PBEsol+U search for the lowest filling of the orbitals (10 atoms, 8 k-points, spin-polarised, light settings): 7.4 min on 4 vCPUs (Intel Xeon).", "r²SCAN+rVV10 single point with independent-particle optics, with its SCF unconverged (10 atoms, 108 k-points, 87 empty bands, spin-polarised): 18 min on 16 vCPUs (Intel Xeon).", "r²SCAN+rVV10 single point with independent-particle optics (10 atoms, 108 k-points, 87 empty bands, k·p interpolation between the k-points, spin-polarised): 32 min on 32 vCPUs (Intel Xeon).", "r²SCAN+rVV10 single point with independent-particle optics (10 atoms, 108 k-points, 1 k-point for the optics, 31 empty bands, spin-polarised): 31 min on 16 vCPUs (Intel Xeon).", "Together these used 55 vCPU-hours."]}}